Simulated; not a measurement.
{"formula": "La2Au4Zn3Al", "space_group": "P-4m2", "property": "relaxed structure and formation energy", "method": {"name": "r²SCAN", "program": "our DFT code", "known_error": "On alloys and other crystals with few anions or none in our tests, it missed measured formation enthalpies by 0.05 eV per atom and volumes by 1.5% on average. Its competing phases and elements may have used any of our builds. Put on one zero, their energies agreed within 0.13 meV per atom in nine of ten, but about one magnetic run in fifty ended in another state."}, "notes": ["A learned potential took the relaxation's first steps, and DFT finished it. No distortion of lower symmetry was looked for, except any that an order of spins or orbitals brings, so the crystal may be unstable against one.", "The values with spin–orbit coupling rest on a further run, with no atom moved. All the others leave it out. In our tests on six compounds, our DFT code and VASP differed by 0.01 eV per atom on average in the coupling's effect on the formation energy.", "The hull is built from a list of measured and predicted phases of these elements, in the same method. Most of those were relaxed by a learned potential and then loosely by DFT, which in a few left the potential's cell as it was.", "In our tests the cohesive energies of 22 transition metals missed by 0.4 eV per atom on average, and a compound carries its elements' errors in proportion.", "The states at the Fermi level are averaged over about 0.1 eV.", "A label such as Au1 counts that element's sites, in the structure's order.", "The formation energy is relative to double hcp La, fcc Au, hcp Zn and fcc Al.", "Our list of phases has no other structure of this formula, so none was compared."], "structure": {"cell": {"a": 4.489, "c": 10.282}, "sites": [["La", "2g", 0, 0.5, 0.2489], ["Au", "1a", 0, 0, 0], ["Au", "1b", 0.5, 0.5, 0], ["Au", "2g", 0, 0.5, 0.6269], ["Zn", "1c", 0.5, 0.5, 0.5], ["Zn", "2g", 0, 0.5, 0.8724], ["Al", "1d", 0, 0, 0.5]], "relaxed_in": "r²SCAN", "before_relaxation": {"source": "a calculated one from the Alexandria database", "space_group": "P-4m2", "cell": {"a": 4.44, "c": 10.761}, "sites": [["La", "2g", 0, 0.5, 0.2545], ["Au", "1a", 0, 0, 0], ["Au", "1b", 0.5, 0.5, 0], ["Au", "2g", 0, 0.5, 0.6298], ["Zn", "1c", 0.5, 0.5, 0.5], ["Zn", "2g", 0, 0.5, 0.8679], ["Al", "1d", 0, 0, 0.5]]}}, "values": {"formation_energy_eV_per_atom": -0.66, "energy_above_hull_meV_per_atom": 14, "cohesive_energy_eV_per_atom": 3.62, "band_gap_eV": 0.0, "states_at_fermi_level_per_eV_per_atom": 0.65, "unenhanced_sommerfeld_coefficient_mJ_per_K2_per_mol_of_atoms": 1.52, "density_g_per_cm3": 10.33, "volume_Å3_per_atom": 20.72, "magnetic_order": "none", "formation_energy_with_spin_orbit_eV_per_atom": -0.684, "band_gap_with_spin_orbit_eV": 0.0, "states_at_fermi_level_with_spin_orbit_per_eV_per_atom": 0.64, "dimensions_of_bonding": 3, "is_polar": false, "nearest_neighbours_Å": {"Au–Zn": 2.52, "Au–Al": 2.6, "La–Au": 3.4}, "neighbours": {"La": "8 Au (4 at 3.40 and 4 at 3.42 Å), 6 Zn (4 at 3.41 and 2 at 3.42 Å) and 2 Al at 3.42 Å", "Au1 and Au2": "4 Zn at 2.60 Å, 4 Au at 3.17 Å and 4 La at 3.40 Å [distorted cuboctahedron]", "Au3": "3 Zn (1 at 2.52 and 2 at 2.60 Å), 2 Al at 2.60 Å and 4 La at 3.42 Å", "Zn1": "4 Au at 2.60 Å, 4 Al at 3.17 Å and 4 La at 3.42 Å", "Zn2": "5 Au (1 at 2.52 and 4 at 2.60 Å) and 4 La at 3.41 Å", "Al": "4 Au at 2.60 Å, 4 Zn at 3.17 Å and 4 La at 3.42 Å"}, "lowest_mixture_of_other_formulas": [{"formula": "LaAu2Zn2", "space_group": "I4/mmm", "share_of_atoms": 0.75, "formation_energy_eV_per_atom": -0.622, "structure_is_from": "OQMD"}, {"formula": "LaAu2Al2", "space_group": "P4/nmm", "share_of_atoms": 0.25, "formation_energy_eV_per_atom": -0.83, "structure_is_by_analogy": true}], "energy_above_that_mixture_meV_per_atom": 14}, "notes_on_the_results": {"notes": ["No lower state came from starting with parallel or opposed spins."]}, "run_times": {"relaxation_and_ground_state": ["The learned potential PET-MAD, first guess at the structure, which DFT may not use (10 atoms): 12 s on 4 vCPUs (AMD EPYC).", "Our DFT code, r²SCAN single point, 8 runs (10 atoms): from 13 s (196 k-points, light settings) to 37 s (192 k-points, spin-polarised, light settings) on 4 vCPUs (AMD EPYC), summing to 3.3 min.", "Our DFT code, r²SCAN single point, 4 runs (20 atoms, spin-polarised, light settings): from 21 s to 37 s (both of those: 98 k-points) on 16 vCPUs (AMD EPYC), summing to 1.9 min.", "Our DFT code, r²SCAN relaxation, 2 runs (10 atoms): 14 s (196 k-points, 6 steps) and 23 s (432 k-points, 5 steps) on 16 vCPUs (AMD EPYC).", "Our DFT code, r²SCAN single point with band energies (10 atoms, 216 k-points, bands at 121 k-points): 18 s on 16 vCPUs (AMD EPYC).", "Our DFT code, r²SCAN single point with density of states (10 atoms, 147 k-points, 1,176-point k-mesh for the density of states): 16 s on 16 vCPUs (AMD EPYC).", "Our DFT code, r²SCAN+SOC single point with density of states (10 atoms, 147 k-points, 1,176-point k-mesh for the density of states): 25 s on 16 vCPUs (AMD EPYC).", "Together these used 70 vCPU-minutes."]}}